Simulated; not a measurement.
{"formula": "VIr", "space_group": "Cmmm", "property": "magnetic moments under pressure", "method": {"name": "r²SCAN, from cells of slightly less and more volume with the shape and atoms relaxed, at 0 K", "program": "dft", "known_error": "In our tests of r²SCAN on three strongly magnetic metals, the net moment's fall with pressure was within 12% of the measured one in two of them, but three times too small in YFe₂, and in 29 crystals whose d ln m/d ln V was 1 or more, another meta-GGA found no magnetic order in half, and typically differed by a factor of two in the rest."}, "notes": ["The values leave out spin–orbit coupling."], "caution": "The crystal's structure or ground state is in some doubt; see the notes after the results.", "values": {"log_moment_slope_with_log_volume": null, "hydrostatic_bulk_modulus_GPa": 276}, "structure": {"cell": {"a": 5.745, "b": 6.731, "c": 2.811}, "sites": [["V", "4g", 0.2034, 0, 0], ["Ir", "4j", 0, 0.2832, 0.5]], "relaxed_in": "r²SCAN", "starting_structure": "a measured one from the Crystallography Open Database"}, "ground_state": {"method": "r²SCAN", "program": "dft", "energy_above_hull_meV_per_atom": 0, "magnetic_order": "antiferromagnetic", "kind_of_order_is_decided_in_this_method": false}, "notes_on_the_results": {"notes": ["With 2% less and more volume (steps of 0.02 in ln V), and the shape and atoms relaxed, in the same magnetic order, the pressure changes by +5.83 and −5.23 GPa, which is a bulk modulus of 276 GPa. Each 1% of volume changes a by 0.31%, b by 0.36% and c by 0.33%.", "The moments are lost when squeezed, so no slope is given. From the squeezed cell to the stretched one, the integral of the spin density's size is 0.000, 0.147 and 0.231 μB per atom.", "The remaining notes are on the crystal's structure and ground state.", "The magnetic order is undecided, since the lowest states are too close to rank with confidence. DFT often gives a metal weak moments that the real one lacks, so this one's may not be real."]}, "run_times": {"this_property": ["r²SCAN relaxation in a fixed cell, 7 runs (4 atoms, 4,056 k-points, spin-polarised): from 74 s (2 steps) to 6.6 min (4 steps) on 16 vCPUs, summing to 27 min."]}}